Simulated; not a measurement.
{"conductor": "NiSi (MnP type)", "space_group": "Pnma", "boundary": "(111) twin boundary", "disorientation_deg": 83, "guest": "Cu in place of Si", "series": ["The resistance that guests add to the (111) twin boundary of NiSi (MnP type)", "The resistance that Cu adds to conductors' grain boundaries"], "method": "Landauer transmission at zero bias between two semi-infinite perfect crystals, from plane-wave PAW DFT in our DFT code, in r²SCAN, PBEsol and LAK (the meta-GGA of Lebeda, Aschebrock and Kümmel), all on one structure. The junction's potential comes from a slab of 160 atoms, with about 15 Å or more of each crystal, k-points that span 38 Å or more, a Gaussian smearing of 0.1 eV and no search for lower electronic states. Each crystal's potential comes from a bulk run of its own. The plane waves fade out smoothly around 480 eV in r²SCAN, 360 eV in PBEsol and 570 eV in LAK. The conductance per area, G, is averaged over the electrons' energies at 300 K, with the atoms at rest, and is summed over 612 inequivalent k-points in r²SCAN, which the program refined. With G₁ and G₂ the perfect crystals' ballistic conductances, the specific resistance is 1/G − (1/G₁ + 1/G₂)/2, a formula that takes the arriving electrons' directions to be randomised. 1 fΩ m² is 10⁻¹⁵ Ω m². Those sizes and methods are of the cell with 2.63 guests per nm². The clean boundary has the same cutoffs, in its own repeat.", "structure_found_by": "The clean boundary is flat, ordered and at 0 K. 1,863 trials on interatomic potentials, ranked by the learned potential PET-MAD, proposed its forms, at the crystal's own composition. r²SCAN relaxed the best in a periodic bicrystal, whose boundaries are about 13 Å apart, and this is the lowest that ended soundly, or the simplest that ties with it. It was then set between two perfect crystals at r²SCAN's lattice, which were held at the offset of that bicrystal's grains, and r²SCAN relaxed the 20 Å between them again, in a slab with about 7 Å or more of each. At 0.88 guests per nm², a learned potential proposed the guest's sites, r²SCAN relaxed 6 of them, and the lowest sound one was taken. Each denser cell starts from that site in a smaller repeat, with no new search, so it needn't be the lowest form at its coverage, and whether it would form wasn't calculated. Every cell was relaxed as a bicrystal with guests at one of its two boundaries, whose grains could part and slide, and then between perfect crystals as the clean one was. The guests are an ordered array, and not a random one. The dilute guest had no moment over 0.1 μB, so no cell has spin.", "tests": "On 15 ordered grain boundaries in 11 conductors, 25 Å of each crystal in the slab changed the resistance by at most 0.5%. Relaxing a region about 10 Å thicker around each of those boundaries changed its resistance by at most 2%. As a second code, SIESTA with TBtrans repeated 200 of our smaller ordered boundaries in PBEsol, on the same structures and by the same formula. Of those, 95 had a guest, and 183 were drawn at random. It gave no result on 2 more. Our DFT code's whole resistance differed from SIESTA's by a median 1.3%, and by at most 20%. In seven null tests, in which the guest was the host's own atom in a shaken supercell, the resistance came within 1.5% of the clean boundary's, and our margin for a real change is twice that. Without the refined run, what the guests add in the main method moved by a median 0.2% of the clean boundary's resistance, and by at most 3%, in 51 cells of 19 cases. A null test at copper's coherent twin was then 3.6% off, so without that run the margin is 7% at a boundary that reflects under a tenth.", "lab_check": "We found no usable measurement of what a known amount of an impurity adds to a boundary's resistance. On elemental metals' clean boundaries this method missed its lab check, as in earlier studies, since real polycrystals resisted up to several times as much.", "the_dilute_site": {"about": "In r²SCAN, PBEsol and RPBE, on r²SCAN's structures, scaled to each method's lattice, at a fixed length and at 0 K. A negative energy favours the boundary over the guest's lowest such site in the bulk. In 20 tests, twice the area moved such an energy by about 0.04 eV on average (3 to 6% of the mean size), and by 0.2 eV at most. The lab check above isn't of these energies.", "sort": "in place of Si", "distance_from_the_boundary's_plane_A": 1.12, "segregation_energy_eV": {"r²SCAN": 0.08, "PBEsol": -0.02, "RPBE": 0.05}}, "by_coverage": [{"guests_per_nm2": 0.88, "guests'_spacing_along_their_rows_and_between_those_A": [10.1, 11.3], "doubts": ["Some of these results are doubtful; see the notes after them."], "results": {"r²SCAN": {"specific_resistance_fOhm_m2": 1.61, "conductance_per_fOhm_m2": 0.3079, "perfect_crystal's_ballistic_conductance_per_fOhm_m2": 0.612, "percent_of_channels_reflected": 49.7, "program's_estimate_of_the_k_sum's_error_in_the_conductance_percent": 0.7}, "PBEsol": {"specific_resistance_fOhm_m2": 1.54, "conductance_per_fOhm_m2": 0.3173, "perfect_crystal's_ballistic_conductance_per_fOhm_m2": 0.621, "percent_of_channels_reflected": 48.9, "program's_estimate_of_the_k_sum's_error_in_the_conductance_percent": 0.7}, "LAK": {"specific_resistance_fOhm_m2": 1.67, "conductance_per_fOhm_m2": 0.3012, "perfect_crystal's_ballistic_conductance_per_fOhm_m2": 0.607, "percent_of_channels_reflected": 50.4, "program's_estimate_of_the_k_sum's_error_in_the_conductance_percent": 0.7}}, "clean_boundary's_specific_resistance_fOhm_m2": {"r²SCAN": 1.55, "PBEsol": 1.47, "LAK": 1.63}, "added_resistance_fOhm_m2": {"r²SCAN": 0.06, "PBEsol": 0.07, "LAK": 0.05}, "added_as_percent_of_the_clean": {"r²SCAN": 4, "PBEsol": 5, "LAK": 3}, "agreement": "The change is within our margin of 3% in some of the methods.", "in_r²SCAN": {"guest's_neighbours_within_1.25_times_its_shortest_bonds_A": {"Si": [2.19, 2.47], "Ni": [2.35, 2.36, 2.4, 2.52, 2.58]}, "widening_over_the_clean_boundary_A": -0.04, "grains'_slide_from_the_start_A": 0.03, "largest_change_in_a_distance_under_3.5_A_from_the_start_A": 0.03, "guest's_Bader_charge_e": "left out, as the program doubted its basins"}, "notes_on_the_results": {"doubts": ["In r²SCAN and PBEsol and LAK this cell or the clean one lacks the second, refined self-consistent run, so their difference is less sure."]}}, {"guests_per_nm2": 2.63, "guests'_spacing_along_their_rows_and_between_those_A": [6.1, 6.2], "doubts": ["Some of these results are doubtful; see the notes after them."], "results": {"r²SCAN": {"specific_resistance_fOhm_m2": 1.65, "conductance_per_fOhm_m2": 0.3042, "perfect_crystal's_ballistic_conductance_per_fOhm_m2": 0.612, "percent_of_channels_reflected": 50.3, "program's_estimate_of_the_k_sum's_error_in_the_conductance_percent": 0.6}, "PBEsol": {"specific_resistance_fOhm_m2": 1.6, "conductance_per_fOhm_m2": 0.311, "perfect_crystal's_ballistic_conductance_per_fOhm_m2": 0.621, "percent_of_channels_reflected": 49.9, "program's_estimate_of_the_k_sum's_error_in_the_conductance_percent": 0.6}, "LAK": {"specific_resistance_fOhm_m2": 1.69, "conductance_per_fOhm_m2": 0.2995, "perfect_crystal's_ballistic_conductance_per_fOhm_m2": 0.607, "percent_of_channels_reflected": 50.7, "program's_estimate_of_the_k_sum's_error_in_the_conductance_percent": 0.6}}, "clean_boundary's_specific_resistance_fOhm_m2": {"r²SCAN": 1.55, "PBEsol": 1.47, "LAK": 1.63}, "added_resistance_fOhm_m2": {"r²SCAN": 0.1, "PBEsol": 0.13, "LAK": 0.07}, "added_as_percent_of_the_clean": {"r²SCAN": 6, "PBEsol": 9, "LAK": 4}, "agreement": "All 3 methods with a value have it raise the resistance, by 4% to 9%.", "in_r²SCAN": {"guest's_neighbours_within_1.25_times_its_shortest_bonds_A": {"Si": [2.19, 2.45, 2.82], "Ni": [2.35, 2.36, 2.4, 2.52, 2.58]}, "widening_over_the_clean_boundary_A": -0.13, "grains'_slide_from_the_start_A": 0.2, "largest_change_in_a_distance_under_3.5_A_from_the_start_A": 0.23, "guest's_Bader_charge_e": -0.14}, "notes_on_the_results": {"doubts": ["In r²SCAN and PBEsol and LAK this cell or the clean one lacks the second, refined self-consistent run, so their difference is less sure."]}}], "the_boundary": {"about": "In r²SCAN, for the clean boundary in the periodic bicrystal. A bond joins unlike atoms within 2.94 Å. An atom is disturbed if its neighbours lie, as a root mean square, over a tenth of the shortest bond from their places in either grain.", "lattice_constants_A": [5.111, 3.345, 5.569], "energy_J_m2": 0.748, "excess_volume_A3_per_A2": 0.21, "repeat's_area_A2": 38.1, "the_boundary's_plane_is": "a mirror", "disturbed_atoms_per_nm2": 36.8, "net_bonds_missing_per_nm2": 10.5, "shortest_distances_A": {"bicrystal": {"Ni–Ni": 2.59, "Ni–Si": 2.23, "Si–Si": 2.27}, "bulk": {"Ni–Ni": 2.64, "Ni–Si": 2.26, "Si–Si": 2.65}}}, "structure_at_2.63_guests_per_nm2": {"guest's_place_among_the_atoms_between_counted_from_0": 30, "repeat_in_the_plane_A": [[6.1081, 0.0, 0.0], [-1.8314, 6.2326, 0.0]], "lower_crystal": {"fills_the_heights_below_A": 2.607, "vectors_A": [[6.1081, 0.0, 0.0], [-1.8314, 6.2326, 0.0], [-1.8314, 1.2567, 2.5006]], "atoms_A": [["Ni", -0.734, -0.017, 2.473], ["Ni", 0.423, 3.708, 3.685], ["Ni", 2.561, 3.728, 5.241], ["Ni", 1.404, 0.003, 4.029], ["Si", -0.002, 3.211, 1.387], ["Si", -0.309, 1.53, 4.244], ["Si", 1.829, 0.5, 6.327], ["Si", 2.136, 2.181, 3.471]]}, "atoms_between_A": [["Ni", 4.392, 2.468, 2.735], ["Si", 2.141, 2.177, 3.479], ["Ni", 0.424, 3.702, 3.689], ["Si", 1.833, 5.465, 3.828], ["Si", 4.274, 4.463, 3.882], ["Ni", 1.411, 0.0, 4.036], ["Si", -0.304, 1.525, 4.224], ["Ni", 3.549, 1.229, 4.978], ["Ni", 2.569, 3.712, 5.257], ["Si", 0.321, 3.393, 5.979], ["Ni", -1.377, 4.933, 6.167], ["Si", 1.854, 0.483, 6.354], ["Si", 2.464, 5.71, 6.375], ["Ni", 5.71, 1.219, 6.493], ["Si", 3.973, 2.745, 6.767], ["Ni", 1.711, 2.46, 7.526], ["Ni", 0.767, 4.969, 7.709], ["Si", 4.617, 4.661, 8.447], ["Ni", 2.873, 6.151, 8.664], ["Si", 0.02, 1.578, 8.784], ["Si", 2.503, 0.676, 9.033], ["Ni", 3.864, 2.49, 9.051], ["Si", 2.187, 4.041, 9.245], ["Ni", -0.004, 3.564, 9.695], ["Ni", -1.124, 6.178, 10.248], ["Si", 2.812, 5.818, 11.089], ["Ni", 3.06, 1.198, 11.253], ["Si", 0.856, 1.992, 11.267], ["Si", 4.619, 3.056, 11.327], ["Ni", 2.444, 3.57, 11.399], ["Cu", 0.528, 5.015, 11.468], ["Ni", 5.275, 1.257, 12.618], ["Ni", 4.366, 4.964, 12.683], ["Si", 0.536, 5.339, 13.638], ["Ni", 2.264, 3.784, 13.891], ["Si", 4.496, 3.033, 13.909], ["Si", 0.848, 2.059, 13.908], ["Ni", 3.052, 1.272, 14.125], ["Si", 2.949, 5.958, 14.279], ["Ni", 0.911, 0.063, 15.05], ["Ni", 0.062, 3.798, 15.343], ["Si", 2.323, 4.136, 16.094], ["Ni", 4.032, 2.607, 16.258], ["Si", 2.641, 0.822, 16.383], ["Si", 0.176, 1.816, 16.475], ["Ni", 4.883, 0.07, 16.612], ["Si", -1.338, 4.775, 16.824], ["Ni", 0.911, 5.066, 17.58], ["Ni", 1.89, 2.569, 17.822], ["Si", 4.15, 2.87, 18.544], ["Ni", -0.243, 1.343, 18.778], ["Si", 2.629, 5.816, 18.912], ["Si", 2.01, 0.581, 18.969], ["Ni", -1.224, 5.045, 19.119], ["Si", 0.485, 3.513, 19.331], ["Ni", 2.743, 3.818, 20.052], ["Ni", 3.718, 1.332, 20.321], ["Si", -0.135, 1.624, 21.063], ["Ni", 1.581, 0.097, 21.268], ["Si", 4.45, 4.562, 21.417], ["Si", 2.005, 5.569, 21.474], ["Ni", 0.599, 3.801, 21.614], ["Si", 2.312, 2.275, 21.826], ["Ni", 4.566, 2.568, 22.564]], "upper_crystal": {"fills_the_heights_above_A": 22.694, "vectors_A": [[-6.1081, 0.0, 0.0], [1.8314, -6.2326, 0.0], [1.8314, -1.2567, 2.5006]], "atoms_A": [["Ni", 5.18, 6.342, 15.059], ["Ni", 4.023, 2.617, 16.271], ["Ni", 1.885, 2.596, 17.826], ["Ni", 3.041, 6.322, 16.615], ["Si", 4.448, 3.114, 13.972], ["Si", 4.755, 4.794, 16.829], ["Si", 2.616, 5.824, 18.913], ["Si", 2.31, 4.144, 16.056]]}}, "notes_on_the_results": {"doubts": ["In r²SCAN the guest hardly binds to this boundary, if at all, so it wouldn't gather there. Its site lies 1.1 Å from the plane."]}, "run_times": ["r²SCAN relaxation between two leads, in our DFT code (110 atoms): 18 s on one H200.", "r²SCAN relaxation of a bicrystal and its third vector, in our DFT code, 2 runs (80 to 240 atoms): 11 to 22 s each on one H100.", "r²SCAN relaxation of a bicrystal and its third vector, in our DFT code, 2 runs (80 to 240 atoms): 52 to 70 s each on 32 vCPUs (AMD EPYC, AMD EPYC 9755).", "r²SCAN relaxation between two leads, in our DFT code, 2 runs (110 to 330 atoms): 21 to 31 s each on one H100.", "r²SCAN transmission in our DFT code (480 atoms): 600 s on one H100.", "PBEsol transmission in our DFT code (480 atoms): 425 s on one H100.", "LAK transmission in our DFT code (480 atoms): 735 s on one H100.", "r²SCAN transmission in our DFT code, 2 runs (160 atoms): 1,138 to 1,984 s each on 32 vCPUs (AMD EPYC, AMD EPYC 9755).", "PBEsol transmission in our DFT code, 2 runs (160 atoms): 877 to 1,133 s each on 32 vCPUs (AMD EPYC, Intel Xeon).", "LAK transmission in our DFT code, 2 runs (160 atoms): 1,554 to 3,006 s each on 32 vCPUs (AMD EPYC, AMD EPYC 9755)."]}